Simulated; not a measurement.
{"material": "AlN with Mg on 8.33% of the cation sites and Hf on 8.33% of the cation sites, as a (0001) film at 0% biaxial strain", "series": ["AlN with 4 Mg on cation sites and 4 X on cation sites, in a cell of 48 formula units, as a film at 0% strain: the element X changes", "AlN with 4 X on cation sites and 4 Hf on cation sites, in a cell of 48 formula units, as a film at 0% strain: the element X changes", "AlN with n Mg on cation sites and n Hf on cation sites, in a cell of 48 formula units, as a film at 0% strain: the number n changes", "AlN with 4 Mg on cation sites and 4 Hf on cation sites, in a cell of 48 formula units, as a film: the strain changes"], "method": "Plane-wave PAW DFT in our DFT code, with static nuclei, in a neutral periodic cell of 48 formula units, Al40Mg4Hf4N48. Structures were searched with the learned potential PET-MAD, which also proposed the steps, and relaxed on r²SCAN+rVV10's forces at the k-point (¼, ¼, ¼). Values in r²SCAN, PBEsol and LDA are each relaxed again in that functional, on its own lattice, and HSE06's are single points on the r²SCAN+rVV10 structures. Energies, gaps and charges are taken on four k-points that include Γ, after a search for lower electronic states, which also tries spin in the main method, and in the others if the gap is narrow. A gap is between the last filled and the first empty level there, a defect's included. The smooth cutoff is centred at 570 eV, or 510 eV in HSE06. The film is a bulk cell with no surfaces, whose plane is held at this strain from the same composition's stress-free wurtzite phase (positive is tensile). Its height is free. The cations are in one fixed quasi-random arrangement. Coordinations are Hoppe's effective ones, with their weighted bond lengths. The layered structure is the wurtzite's own cell, relaxed with each column's mean buckling held at zero, so it needn't be a minimum. Two cells' levels are lined up by the mean electrostatic potential at their N atoms. There is no vibrational, surface or interface energy.", "known_errors": ["The checks against measurements give mean differences, for r²SCAN+rVV10 unless another method is named. Our marks were set beforehand. A value's is in brackets, and changes between compositions or stresses have to be within 50% of their size, with 80% going the right way.", "The lattice constant a, against AlScN and GaScN films: 0.8% off on 13 values (mark 1%); the changes are 31% off; 9 of 9 go the right way. This met our marks.", "The ratio c/a, against AlScN, AlBN, GaScN and ZnMgO films: 0.9% off on 20 values (mark 1.5%); the changes are 33% off; 12 of 12 go the right way. This met our marks.", "The HSE06 gap, against AlScN, AlBN, AlYN and ZnMgO films: 12% off on 13 values (mark 10%); the changes are 39% off; 7 of 8 go the right way. This missed our marks.", "The dopant's share past which rock salt is lower than wurtzite, against where it first appears in films: 33% off on 4 values (mark 25%). This missed our marks. It's 49% against 35 to 40% in AlScN, 37% against 58% in ZnMgO, and 19% against 30% in AlCrN.", "Other dopants weren't checked, nor the effects of vacancies or strain.", "VASP's r²SCAN+rVV10 differs by 1% on 7 energies (of 339 meV per formula unit on average).", "In undoped crystals, on 33 energies (of 350 meV per formula unit on average), the differences from the RPA are 3% for r²SCAN+rVV10, 5% for r²SCAN, 9% for PBEsol, 6% for LDA and 4% for HSE06.", "A doped cell's stress-free phases are searched twice, the second time harder. So a lower form may remain.", "Another quasi-random arrangement of the dopants changed 36 energies between phases by 5% on average, and 27 meV per formula unit at most."], "energy_over_the_wurtzite_phase_meV_per_formula_unit": {"layered hexagonal (held flat)": {"r²SCAN+rVV10": 322.9, "r²SCAN": 328.9, "PBEsol": 288.9, "LDA": 292.3, "HSE06": 321.9, "methods_agree_on_the_sign": "yes"}}, "lowest_of_these": {"r²SCAN+rVV10": "wurtzite", "r²SCAN": "wurtzite", "PBEsol": "wurtzite", "LDA": "wurtzite", "HSE06": "wurtzite"}, "changes": {"from": "AlN with Mg on 8.33% of the cation sites and Hf on 8.33% of the cation sites, stress-free", "the layered hexagonal (held flat) phase's energy over the wurtzite phase's, in meV per formula unit": {"r²SCAN+rVV10": 177.6, "r²SCAN": 173.6, "PBEsol": 174.4, "LDA": 183.1, "HSE06": 178.0, "methods_agree_on_the_sign": "yes"}, "the wurtzite phase's gap, in eV": {"r²SCAN+rVV10": 0.0, "r²SCAN": 0.0, "PBEsol": 0.0, "LDA": 0.0, "HSE06": 0.0, "methods_agree_on_the_sign": "too close to tell"}, "the wurtzite phase's last filled and first empty levels, in eV": {"HSE06": [0.0, 0.0]}}, "phases": {"wurtzite": {"search": "PET-MAD relaxed 17 starts, of which 17 kept this phase, and r²SCAN+rVV10 refined 1.", "r²SCAN+rVV10": {"a_A": 3.171, "c_A": 4.999, "c_over_a": 1.576, "mean_u": 0.3864, "least_and_most_buckling_of_a_column_A": [0.34, 0.64], "volume_per_cation_site_A3": 21.77, "by_element": {"Al": {"coordination": 4.0, "bond_A": 1.896, "bader_charge_e": 2.5}, "Mg": {"coordination": 4.0, "bond_A": 2.053, "bader_charge_e": 1.7}, "Hf": {"coordination": 4.0, "bond_A": 2.038, "bader_charge_e": 2.33}, "N": {"coordination": 3.9, "bond_A": 1.914, "bader_charge_e": -2.42}}, "mean_stress_in_the_plane_GPa": 0.0}, "r²SCAN": {"a_A": 3.175, "c_A": 5.007}, "PBEsol": {"a_A": 3.18, "c_A": 5.004}, "LDA": {"a_A": 3.155, "c_A": 4.961}, "gap_eV": {"r²SCAN+rVV10": 3.16, "r²SCAN": 3.18, "PBEsol": 2.71, "LDA": 2.7, "HSE06": 3.95}}, "layered hexagonal (held flat)": {"r²SCAN+rVV10": {"a_A": 3.171, "c_A": 4.47, "c_over_a": 1.41, "mean_u": 0.5, "least_and_most_buckling_of_a_column_A": [0.0, 0.0], "volume_per_cation_site_A3": 19.47, "by_element": {"Al": {"coordination": 3.5, "bond_A": 1.836, "bader_charge_e": 2.52}, "Mg": {"coordination": 4.1, "bond_A": 1.987, "bader_charge_e": 1.7}, "Hf": {"coordination": 4.3, "bond_A": 2.012, "bader_charge_e": 2.32}, "N": {"coordination": 3.6, "bond_A": 1.856, "bader_charge_e": -2.44}}, "mean_stress_in_the_plane_GPa": -29.2}, "r²SCAN": {"a_A": 3.175, "c_A": 4.488}, "PBEsol": {"a_A": 3.18, "c_A": 4.464}, "LDA": {"a_A": 3.155, "c_A": 4.416}, "gap_eV": {"r²SCAN+rVV10": 2.33, "r²SCAN": 2.36, "PBEsol": 1.88, "LDA": 1.82, "HSE06": 3.07}, "last_filled_and_first_empty_levels'_shifts_from_the_wurtzite_phase_eV": {"HSE06": [1.18, 0.3]}}}, "r²SCAN+rVV10_structure_of_the_wurtzite_phase": {"cell_A": [[9.513, 0.0, 0.0], [0.0, 10.985, 0.0], [0.0, 0.0, 9.998]], "fractional_positions": {"Al": "0.9997 0.9997 0.9984; 0.1658 0.2465 0.9980; 0.0018 0.1615 0.2510; 0.1639 0.4076 0.2490; 0.9988 0.9988 0.5020; 0.1636 0.2452 0.5023; 0.9996 0.1655 0.7500; 0.1641 0.4120 0.7522; 0.0055 0.5026 0.9943; 0.1598 0.7558 0.9954; 0.0019 0.6725 0.2544; 0.1624 0.9249 0.2521; 0.9966 0.5006 0.5082; 0.1605 0.7584 0.5054; 0.0002 0.6685 0.7495; 0.1652 0.9200 0.7508; 0.3325 0.0001 0.9973; 0.5013 0.2485 0.9992; 0.3319 0.1678 0.2497; 0.5010 0.4028 0.2484; 0.5024 0.2428 0.5023; 0.3342 0.1627 0.7505; 0.3325 0.4921 0.0010; 0.4996 0.7558 0.9906; 0.5017 0.9293 0.2547; 0.5032 0.7585 0.5098; 0.4983 0.9196 0.7509; 0.8325 0.2455 0.9932; 0.6662 0.1592 0.2524; 0.6692 0.9981 0.5024; 0.8334 0.2453 0.5058; 0.6651 0.1654 0.7502; 0.8351 0.4163 0.7546; 0.6625 0.4986 0.9901; 0.8394 0.7534 0.9934; 0.8361 0.9236 0.2527; 0.6721 0.4986 0.5123; 0.8368 0.7529 0.5075; 0.6701 0.6695 0.7515; 0.8358 0.9179 0.7513", "Mg": "0.3321 0.0026 0.4990; 0.5011 0.4101 0.7517; 0.3308 0.6695 0.7570; 0.6673 0.0003 0.9959", "Hf": "0.3277 0.6707 0.2276; 0.3322 0.4966 0.4946; 0.8376 0.4127 0.2427; 0.6689 0.6733 0.2467", "N": "0.9991 0.0025 0.1897; 0.1620 0.2472 0.1892; 0.9975 0.1651 0.4415; 0.1488 0.4107 0.4379; 0.9989 0.0028 0.6912; 0.1648 0.2479 0.6927; 0.9999 0.1661 0.9403; 0.1661 0.4137 0.9437; 0.0137 0.5087 0.1875; 0.1511 0.7622 0.1876; 0.9987 0.6641 0.4436; 0.1532 0.9143 0.4368; 0.0001 0.4993 0.6969; 0.1547 0.7573 0.6917; 0.0012 0.6654 0.9400; 0.1650 0.9188 0.9432; 0.3313 0.0023 0.1936; 0.5030 0.2425 0.1918; 0.3316 0.1832 0.4355; 0.5178 0.4111 0.4399; 0.3304 0.9990 0.7027; 0.4994 0.2355 0.6872; 0.3327 0.1680 0.9441; 0.4975 0.4158 0.9563; 0.3328 0.4835 0.2023; 0.5019 0.7680 0.1839; 0.3332 0.6794 0.4395; 0.5119 0.9134 0.4402; 0.3209 0.4943 0.6904; 0.5109 0.7543 0.6951; 0.3297 0.6633 0.9767; 0.4885 0.9136 0.9380; 0.6699 0.9989 0.2020; 0.8343 0.2373 0.1875; 0.6706 0.1651 0.4428; 0.8343 0.4152 0.4476; 0.6700 0.9995 0.6939; 0.8344 0.2514 0.6944; 0.6663 0.1786 0.9366; 0.8365 0.4177 0.9515; 0.6565 0.4961 0.1856; 0.8457 0.7571 0.1880; 0.6688 0.6650 0.4504; 0.8350 0.9146 0.4437; 0.6791 0.5054 0.6977; 0.8352 0.7508 0.6948; 0.6683 0.6678 0.9488; 0.8460 0.9119 0.9376"}}, "run_times": ["one phase's search with PET-MAD, and its r²SCAN+rVV10 relaxations in our DFT code, 2 runs (96 atoms): 154 to 206 s each on 8 vCPUs (AMD EPYC).", "one phase's r²SCAN+rVV10 relaxations in our DFT code as a clamped film, with starts and steps from PET-MAD (96 atoms): 226 s on 8 vCPUs (Intel Xeon).", "one route's r²SCAN+rVV10 relaxations and elastic bands in our DFT code, with starts and steps from PET-MAD (96 atoms): 638 s on 8 vCPUs (AMD EPYC 9755).", "r²SCAN+rVV10 single points in our DFT code, with a search for lower electronic states and Bader charges (96 atoms): 392 s on 8 vCPUs (AMD EPYC 9755).", "the phases, bands and saddle relaxed again in r²SCAN, in our DFT code, with steps from PET-MAD (96 atoms): 511 s on 8 vCPUs (AMD EPYC 9755).", "r²SCAN single points in our DFT code, with a search for lower electronic states (96 atoms): 200 s on 8 vCPUs (AMD EPYC 9755).", "the phases, bands and saddle relaxed again in PBEsol, in our DFT code, with steps from PET-MAD (96 atoms): 451 s on 8 vCPUs (AMD EPYC 9755).", "PBEsol single points in our DFT code, with a search for lower electronic states (96 atoms): 83 s on 8 vCPUs (AMD EPYC 9755).", "the phases, bands and saddle relaxed again in LDA, in our DFT code, with steps from PET-MAD (96 atoms): 392 s on 8 vCPUs (AMD EPYC 9755).", "LDA single points in our DFT code, with a search for lower electronic states (96 atoms): 57 s on 8 vCPUs (AMD EPYC 9755).", "HSE06 single points in our DFT code, with a search for lower electronic states (96 atoms): 25 s on one H100."]}